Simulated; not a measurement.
{"formula": "La6CuAl", "space_group": "I4/mmm", "property": "orbital make-up of the electronic states", "method": {"name": "r²SCAN, with Löwdin's projections of the states", "program": "our DFT code", "known_error": "In our tests on 61 crystals, our DFT code and VASP agreed within 0.05 eV on a centre and 1 point on a share nine times in ten, but another choice of orbitals often changes a share by 10 to 60% of itself, and typically moves a centre by 0.1 eV, or by 0.3 for an early metal's d and 0.7 for a metal's p."}, "notes": ["Our DFT code projects the states on free atoms' orbitals, made orthogonal by Löwdin's method, and our own script averages over energy, so counts and shares are approximate.", "A shell's centre is the mean energy of the middle 80% of its filled states, over all its element's atoms, and its marks are the means around their 10% and 90% points. Its count includes its share of the bonds, so a formally empty shell has one too.", "Energies are from the Fermi level, and states are counted down to −12 eV, or −17 for La 5d and Al 3p. A shell may have gaps between its marks, so its centre is a mean and needn't be a level. Weight in a distant band can pull a mark far out, and the centre too.", "Densities of states are of both spins, and are converged to about 5%, except beside narrow peaks and in dips. Those at the Fermi level are averaged over about 0.1 eV, so beside a steep edge they take in its tail.", "The rest of the states lies in shells that aren't named, such as most elements' outer s, or in no orbital, as between the atoms. Most metals' empty p shells aren't projected on, so their neighbours' counts and shares take in part of that weight.", "The d shell of La is wide enough to take in part of the neighbours' states, so its weight in the filled states and at the Fermi level can be too high.", "The f shell of La is empty in the free atom, so its count is mixed in from other states, and its weight in the filled states and at the Fermi level depends much on the projection.", "The remaining notes are on the crystal's structure and ground state.", "r²SCAN can give a metal moments that are too large, or that the real one lacks, and can choose the wrong order."], "values": {"filled_shells": {"La 5d": {"electrons_per_atom": 2.3, "centre_eV": -1.11, "lower_mark_eV": -3.0, "upper_mark_eV": -0.2}, "La 4f": {"electrons_per_atom": 0.1, "centre_eV": -0.76, "lower_mark_eV": -2.3, "upper_mark_eV": -0.1}, "Cu 3d": {"electrons_per_atom": 9.7, "centre_eV": -2.75, "lower_mark_eV": -2.8, "upper_mark_eV": -2.4}, "Al 3p": {"electrons_per_atom": 2.0, "centre_eV": -1.38, "lower_mark_eV": -2.8, "upper_mark_eV": -0.3}}, "states_at_the_fermi_level_per_eV_per_atom": 1.01, "mean_states_per_eV_per_atom_in_ranges_from_the_fermi_level": {"−1.5 to 0 eV": 1.11, "−0.3 to 0 eV": 0.93, "0 to 0.3 eV": 0.97, "0 to 1.5 eV": 1.32}, "shares_at_the_fermi_level_percent": {"La 5d": 74, "La 4f": 8, "Al 3p": 6, "Cu 3d": 2, "the rest": 11}, "states_at_the_fermi_level_per_eV_per_atom_of_its_element": {"La 5d": 1.0, "La 4f": 0.11, "Cu 3d": 0.18, "Al 3p": 0.45}}, "structure": {"cell": {"a": 5.451, "c": 17.44}, "sites": [["La", "4e", 0, 0, 0.255], ["La", "8g", 0, 0.5, 0.0998], ["Cu", "2a", 0, 0, 0], ["Al", "2b", 0, 0, 0.5]], "relaxed_in": "r²SCAN", "starting_structure": "a calculated one from the Alexandria database"}, "ground_state": {"method": "r²SCAN", "program": "our DFT code", "energy_above_hull_meV_per_atom": 54, "magnetic_order": "antiferromagnetic"}, "notes_on_the_results": {"notes": ["Within 1.5 eV of the Fermi level the density of states, per eV and atom and averaged over about 0.1 eV, is highest (2.31) at the upper end of that range. Within 1.5 eV of the Fermi level it is lowest (0.82) at −0.15 eV."]}, "run_times": {"this_property": ["Our DFT code, r²SCAN single point with density of states, 2 runs (8 atoms, 7×7×7 k-mesh, 13×13×13 k-mesh for the density of states, spin-polarised): 97 s to 1.8 min each on 16 vCPUs (AMD EPYC)."]}}